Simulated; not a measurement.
{"material": "amorphous Si₄₈B₂₇N₂₅ at 2.576 g/cm³", "nominal_atomic_percent": {"B": 27.0, "N": 25.0, "Si": 48.0}, "how_its_cells_were_made": "Learned potentials (NEPs) cooled 6 melts of about 100 atoms (starting temperature 3300 to 3600 K) at 7.4 to 120 K/ps, at the stated density. Of several coolings of each, the amorphous one of lowest energy was annealed by the learned potential PET-MAD. The amorphous ones were 5 from NEP89. VASP, in r²SCAN+rVV10 without spin, then relaxed each glass's atoms at 0 K. Springs hindered gas molecules from forming while it was hot. The density is an input. So fast a quench leaves far more dangling bonds than a real film has, and the composition may really crystallise or unmix.", "remarks": ["Some of these results are doubtful; see the notes after them."], "cell": "Number 1 of 5. One cell's values scatter about the glass's.", "atoms_in_the_cell": {"B": 27, "N": 25, "Si": 48}, "structure": {"method": "A learned potential's quench, last relaxed in r²SCAN+rVV10 by our DFT code.", "cubic_cell_side_angstrom": 10.866, "positions_angstrom": {"B": [[0.02, 9.02, 7.49], [4.52, 8.85, 8.86], [0.07, 8.28, 9.07], [0.96, 7.12, 6.62], [5.34, 9.73, 10.11], [7.7, 9.19, 8.7], [9.08, 6.77, 6.51], [5.06, 9.01, 7.18], [1.42, 8.06, 7.91], [2.03, 10.23, 10.77], [8.85, 2.65, 2.36], [5.66, 4.4, 4.79], [5.81, 1.7, 9.09], [6.08, 9.16, 8.65], [3.5, 5.12, 3.74], [8.13, 7.88, 3.71], [5.6, 5.89, 2.81], [5.84, 0.43, 10.25], [0.58, 8.87, 3.54], [7.77, 6.89, 2.39], [0.05, 4.2, 0.18], [4.15, 4.16, 1.71], [10.42, 3.93, 6.61], [10.25, 7.82, 6.36], [1.74, 4.47, 2.05], [5.34, 10.49, 6.21], [4.9, 2.13, 2.74]], "N": [[8.59, 2.69, 3.77], [8.7, 5.98, 1.75], [6.91, 5.3, 10.65], [2.05, 4.79, 3.4], [7.86, 4.33, 8.25], [1.03, 3.54, 10.18], [2.82, 3.94, 1.24], [6.21, 2.91, 9.85], [6.22, 5.5, 4.06], [10.66, 4.37, 7.93], [5.92, 1.57, 3.61], [7.96, 3.2, 1.35], [9.15, 3.22, 6.35], [9.62, 4.46, 10.47], [6.59, 3.6, 5.61], [1.71, 6.28, 5.75], [0.3, 3.88, 5.39], [6.34, 6.78, 1.98], [6.45, 0.86, 0.63], [0.38, 4.65, 1.51], [8.12, 5.9, 6.04], [10.46, 6.02, 3.89], [4.29, 4.05, 4.64], [4.33, 5.36, 2.46], [5.16, 3.08, 1.68]], "Si": [[3.67, 2.95, 5.82], [9.36, 3.74, 8.92], [3.21, 3.88, 7.82], [7.57, 10.51, 1.24], [10.33, 10.5, 3.59], [4.74, 5.58, 8.09], [5.13, 1.48, 7.05], [8.0, 9.83, 3.57], [0.48, 8.02, 1.75], [8.28, 4.76, 0.65], [3.9, 9.69, 0.5], [2.93, 9.29, 7.81], [0.92, 5.24, 4.6], [7.13, 2.24, 4.65], [2.52, 8.77, 4.1], [6.47, 4.48, 9.21], [9.19, 8.09, 8.12], [2.32, 1.29, 5.07], [4.11, 9.78, 2.79], [3.37, 10.22, 5.73], [7.85, 4.27, 6.56], [6.47, 2.59, 0.7], [7.38, 0.21, 5.87], [9.93, 2.71, 4.91], [7.02, 6.77, 4.93], [1.26, 4.55, 8.79], [6.17, 6.78, 0.28], [9.97, 7.64, 4.37], [5.12, 7.21, 6.33], [7.53, 0.32, 8.28], [9.57, 0.26, 0.23], [2.4, 7.89, 0.42], [3.27, 6.76, 4.96], [0.12, 0.8, 5.43], [0.16, 9.35, 10.73], [5.73, 10.73, 4.1], [4.25, 7.1, 9.81], [1.43, 6.8, 9.41], [0.1, 0.19, 7.69], [1.75, 0.87, 1.21], [2.38, 2.75, 0.08], [3.2, 1.1, 2.95], [10.49, 1.38, 2.01], [10.37, 6.0, 2.18], [2.13, 0.24, 8.92], [7.13, 8.78, 10.58], [9.43, 1.39, 9.04], [3.68, 1.96, 9.12]]}}, "density": {"method": "It's an input.", "g_per_cm3": 2.58}, "pressure": {"method": "The static pressure at that density, in r²SCAN+rVV10 by our DFT code.", "known_error": "It was within 1.5 GPa of VASP's in 19 films. It depends on the quench, and isn't a prediction of a deposited film's stress.", "gpa": 5.2}, "thermal_conductivity": {"method": "Calculated by the harmonic theory of Allen and Feldman, in r²SCAN+rVV10 without spin, by our plane-wave PAW DFT code. That relaxed the cell's atoms again at its volume, to 0.003 eV/Å, and found its force constants by perturbation theory, at 500 eV and the k-point (¼, ¼, ¼). They were interpolated to 4×4×4 wavevectors. The long-ranged forces of the Born charges are left out in this cell, where the filled and empty levels at that k-point, which may be a defect's, lie within 0.5 eV, and the levels there are smeared by 0.05 eV. A mode's diffusivity sums its couplings to the others by the heat flux, and we gave that sum's delta function a Gaussian's standard deviation of 1.6 meV, which is four spacings of the lower half of the modes. The modes have Bose–Einstein statistics, and the structure is frozen at every temperature. Anharmonicity, the long free paths of sound waves, any electrons' heat and a film's interfaces are left out.", "known_error": "It failed its check, and can read far too low. For 17 films of silicon nitride, silicon and carbon at room temperature, it gave a median 0.7 of the measured value, and 0.4 to 1.0 for eight in ten. It told them apart no better than one constant does. Hydrogenated silicon came out at a third of the measured value, and a bulk diamond-like carbon at under a tenth. Three carbon films read 0.8 to 1.5 at room temperature, and 0.4 to 0.9 at 100 K.", "cautions": ["Some of these results are doubtful; see the notes after them."], "at_300_k_w_per_m_k": 0.938, "along_x_y_and_z_at_300_k_w_per_m_k": [1.01, 0.777, 1.03], "by_temperature_w_per_m_k": {"100 K": 0.451, "150 K": 0.654, "200 K": 0.789, "250 K": 0.878, "300 K": 0.938, "400 K": 1.01, "500 K": 1.05, "600 K": 1.08}, "notes_on_the_results": {"cautions": ["In this cell, halving or doubling the Gaussian changes the value at 100 K by 15%."]}}, "notes_on_the_results": {"remarks": ["1 of the 6 melts ended with crystallites or stacked layers, and is left out."]}, "run_times": ["r²SCAN+rVV10 relaxation, perturbation theory and Allen–Feldman sums in our DFT code (100 atoms): 491 s on 16 vCPUs (AMD EPYC)."]}